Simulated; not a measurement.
{"formula": "Sr3Al4Sn2", "space_group": "P-62m", "property": "relaxed structure and formation energy", "method": {"name": "r²SCAN", "program": "dft", "known_error": "On alloys and other crystals with few anions or none in our tests, it missed measured formation enthalpies by 0.05 eV per atom and volumes by 1.5% on average. Its competing phases and elements may have used any of our builds. Put on one zero, their energies agreed within 0.13 meV per atom in nine of ten, but about one magnetic run in fifty ended in another state."}, "notes": ["A learned potential took the relaxation's first steps, and DFT finished it. No distortion of lower symmetry was looked for, except any that an order of spins or orbitals brings, so the crystal may be unstable against one.", "The values with spin–orbit coupling rest on a further run, with no atom moved. All the others leave it out.", "The hull is built from a list of measured and predicted phases of these elements, in the same method. Most of those were relaxed by a learned potential and then loosely by DFT, which in a few left the potential's cell as it was.", "The states at the Fermi level are averaged over about 0.1 eV.", "A label such as Al1 counts that element's sites, in the structure's order.", "The formation energy is relative to fcc Sr (ferromagnetic in r²SCAN, unlike the real metal; the moments lower that metal by about 8 meV per Sr atom), fcc Al and grey Sn.", "Our list of phases has no other structure of this formula, so none was compared.", "r²SCAN puts grey tin, the reference for Sn, about 0.1 eV per atom too far below white tin, the metal (against the real difference in Mehl et al., arXiv:2010.07168). So a metal's formation energy can be about 0.1 eV too high for each Sn atom, as our fit to measured intermetallics also finds, with a wide scatter. That changes its energy above the hull only where elemental Sn is a competing phase."], "structure": {"cell": {"a": 7.551, "c": 4.846}, "sites": [["Sr", "3f", 0.4185, 0, 0], ["Al", "1a", 0, 0, 0], ["Al", "3g", 0.7788, 0, 0.5], ["Sn", "2d", "1/3", "2/3", 0.5]], "relaxed_in": "r²SCAN", "before_relaxation": {"source": "a calculated one from the Alexandria database", "space_group": "P-62m", "cell": {"a": 7.644, "c": 4.771}, "sites": [["Sr", "3f", 0.413, 0, 0], ["Al", "1a", 0, 0, 0], ["Al", "3g", 0.775, 0, 0.5], ["Sn", "2d", "1/3", "2/3", 0.5]]}}, "values": {"formation_energy_eV_per_atom": -0.394, "energy_above_hull_meV_per_atom": 104, "cohesive_energy_eV_per_atom": 3.31, "band_gap_eV": 0.0, "states_at_fermi_level_per_eV_per_atom": 0.38, "unenhanced_sommerfeld_coefficient_mJ_per_K2_per_mol_of_atoms": 0.9, "density_g_per_cm3": 4.22, "volume_Å3_per_atom": 26.59, "magnetic_order": "none", "formation_energy_with_spin_orbit_eV_per_atom": -0.395, "band_gap_with_spin_orbit_eV": 0.0, "states_at_fermi_level_with_spin_orbit_per_eV_per_atom": 0.39, "dimensions_of_bonding": 3, "is_polar": false, "nearest_neighbours_Å": {"Al–Al": 2.89, "Al–Sn": 3.03, "Sr–Al": 3.16}, "neighbours": {"Sr": "7 Al (1 at 3.16, 2 at 3.64 and 4 at 3.66 Å), 4 Sn at 3.32 Å and 4 Sr at 3.92 Å", "Al1": "6 Al at 2.94 Å and 3 Sr at 3.16 Å", "Al2": "4 Al (2 at 2.89 and 2 at 2.94 Å), 2 Sn at 3.03 Å and 6 Sr (2 at 3.64 and 4 at 3.66 Å)", "Sn": "3 Al at 3.03 Å and 6 Sr at 3.32 Å"}, "lowest_mixture_of_other_formulas": [{"formula": "SrAl4", "space_group": "I4/mmm", "share_of_atoms": 0.556, "formation_energy_eV_per_atom": -0.26, "structure_is_from": "the Materials Project"}, {"formula": "SrSn", "space_group": "Cmcm", "share_of_atoms": 0.444, "formation_energy_eV_per_atom": -0.795, "structure_is_from": "the Materials Project"}], "energy_above_that_mixture_meV_per_atom": 104}, "notes_on_the_results": {"notes": ["No moments survive from a start with parallel spins."]}, "run_times": {"relaxation_and_ground_state": ["The learned potential PET-MAD, first guess at the structure, which DFT may not use (9 atoms): 14 s on 4 vCPUs (AMD EPYC).", "r²SCAN single point, 4 runs (9 atoms): from 15 s (200 k-points, light settings) to 29 s (200 k-points, spin-polarised, light settings) on 4 vCPUs (Intel Xeon), summing to 82 s.", "r²SCAN relaxation (9 atoms, 200 k-points, 7 steps): 37 s on 4 vCPUs (Intel Xeon).", "r²SCAN relaxation (9 atoms, 539 k-points, 5 steps): 21 s on 16 vCPUs (Intel Xeon).", "r²SCAN single point with band energies (9 atoms, 216 k-points, bands at 108 k-points): 22 s on 16 vCPUs (Intel Xeon).", "r²SCAN single point with density of states (9 atoms, 96 k-points, 768-point k-mesh for the density of states): 21 s on 4 vCPUs (Intel Xeon).", "r²SCAN+SOC single point with density of states (9 atoms, 96 k-points, 768-point k-mesh for the density of states): 15 s on 16 vCPUs (AMD EPYC).", "Together these used 26 vCPU-minutes."]}}